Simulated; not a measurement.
{"formula": "LiHgAs", "space_group": "Fddd", "property": "relaxed structure and formation energy", "method": {"name": "r²SCAN", "program": "our DFT code", "known_error": "On compounds other than oxides and halides in our tests, it missed measured formation enthalpies by 0.06 eV per atom and volumes by 1.6% on average. Its competing phases and elements may have used any of our builds. Put on one zero, their energies agreed within 0.13 meV per atom in nine of ten, but about one magnetic run in fifty ended in another state."}, "notes": ["A learned potential took the relaxation's first steps, and DFT finished it. No distortion of lower symmetry was looked for, except any that an order of spins or orbitals brings, so the crystal may be unstable against one.", "The values with spin–orbit coupling rest on a further run, with no atom moved. All the others leave it out. In our tests on six compounds, our DFT code and VASP differed by 0.01 eV per atom on average in the coupling's effect on the formation energy.", "The hull is built from a list of measured and predicted phases of these elements, in the same method. Most of those were relaxed by a learned potential and then loosely by DFT, which in a few left the potential's cell as it was."], "caution": "Some of these results are doubtful; see the notes after them.", "values": {"formation_energy_eV_per_atom": -0.388, "energy_above_hull_meV_per_atom": 0, "cohesive_energy_eV_per_atom": 2.03, "band_gap_eV": 0.42, "gap_is_direct": false, "least_direct_gap_eV": 0.91, "density_g_per_cm3": 6.58, "volume_Å3_per_atom": 23.74, "magnetic_order": "none", "formation_energy_with_spin_orbit_eV_per_atom": -0.405, "band_gap_with_spin_orbit_eV": 0.38, "least_direct_gap_with_spin_orbit_eV": 0.92, "dimensions_of_bonding": 3, "is_polar": false, "nearest_neighbours_Å": {"Hg–As": 2.5, "Li–As": 2.71}, "neighbours": {"Li": "4 As (2 at 2.71 and 2 at 2.75 Å) [LiAs₄ tetrahedron, angles 103 to 119°]", "Hg": "2 As at 2.50 Å (180° apart)", "As": "2 Hg at 2.50 Å and 4 Li (2 at 2.71 and 2 at 2.75 Å)"}, "shortest_distances_of_other_pairs_Å": {"Li–Hg": 3.38, "Hg–Hg": 3.4, "Li–Li": 3.41}, "lowest_mixture_of_other_formulas": [{"formula": "LiAs", "space_group": "P2_1/c", "share_of_atoms": 0.667, "formation_energy_eV_per_atom": -0.572, "structure_is_from": "the Materials Project"}, {"formula": "Hg", "share_of_atoms": 0.333}], "energy_above_that_mixture_meV_per_atom": -7}, "structure": {"origin_choice": 2, "cell": {"a": 9.237, "b": 9.971, "c": 12.373}, "sites": [["Li", "16g", 0.125, 0.125, 0.4863], ["Hg", "16c", 0, 0, 0], ["As", "16f", 0.125, 0.4101, 0.125]], "relaxed_in": "r²SCAN", "before_relaxation": {"source": "a calculated one, made by putting other elements into a structure from the Materials Project or the Crystallography Open Database and relaxing it with the learned potential PET-OMat", "space_group": "Fddd", "origin_choice": 2, "cell": {"a": 9.202, "b": 10.163, "c": 12.475}, "sites": [["Li", "16g", 0.125, 0.125, 0.4872], ["Hg", "16c", 0, 0, 0], ["As", "16f", 0.125, 0.4121, 0.125]]}}, "notes_on_the_results": {"notes": ["With a gap as narrow as this crystal's, r²SCAN can put the wrong valley lowest, as it does in Ge.", "Through its 4 As, Li shares edges with 3 Li, and corners with 6 Li (Li–As–Li 115 to 165°). That count leaves out Hg.", "The formation energy is relative to bcc Li, solid Hg and black As (not its usual form).", "Another structure of this formula, one built by analogy with a form of LiCdAs, in space group F-43m, lies 2 meV per atom above the crystal, which counts as a tie, and its volume is about 11% smaller.", "No moments survive from a start with parallel spins.", "The band gap is indirect, from a point near k = (0, 0.91, 0) to Γ. The least direct gap lies at Γ. Here k is in the reciprocal axes of the conventional cell.", "In r²SCAN, a gap as narrow as this crystal's is often half the real one, or less."]}, "run_times": {"relaxation_and_ground_state": ["The learned potential PET-MAD, first guess at the structure, which DFT may not use (12 atoms): 9 s on 4 vCPUs (Intel Xeon).", "Our DFT code, r²SCAN single point, 3 runs (12 atoms): from 7 s (4×4×4 k-mesh) to 33 s (128 k-points) on 4 vCPUs (Intel Xeon), summing to 51 s.", "Our DFT code, r²SCAN relaxation (12 atoms, 75 k-points, 5 steps): 5 s on 16 vCPUs (AMD EPYC).", "Our DFT code, r²SCAN single point with band energies (12 atoms, 96 k-points, bands at 94 k-points): 17 s on 16 vCPUs (Intel Xeon).", "Our DFT code, r²SCAN single point with band energies, 2 runs (12 atoms, 96 k-points): 13 s (bands at 8 k-points) and 28 s (bands at 15 k-points) on 4 vCPUs (Intel Xeon).", "Our DFT code, r²SCAN+SOC single point with band energies (12 atoms, 4×4×4 k-mesh, bands at 12 k-points): 18 s on 16 vCPUs (Intel Xeon).", "Together these used 17 vCPU-minutes."]}}